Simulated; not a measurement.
{"series": "On bare bixbyite In₂O₃(111), one In atom takes one OCH₃ after another", "what_changes": "their number", "about": "These values are gathered from the members' own records, and the series may have further members that aren't given here. A pair of members is compared in the methods that have both. The methods disagree on it if two put it in opposite orders, each by more than any stated margin, and it's otherwise too close to tell if one is within that margin. Signs are counted likewise. A percentage is null where the mean size is within the margin. Agreement between methods doesn't show that they're right.", "quantities": [{"quantity": "the energy to take up the last ligand from its acid, in eV", "methods_and_checks": ["A model of a step in thermal atomic layer etching. Materials and reagents are varied systematically, so this pair needn't be a known or workable etch. Each value is the energy of its equation's right side less the left, so a large positive one is a very unfavourable step. What isn't in square brackets is a gas. Each gas is the one written molecule, though some would condense or form dimers, as those of Al and Ga do strongly. Plane-wave PAW DFT, with no zero-point terms. Learned potentials proposed the structures, r²SCAN+rVV10 converged them, and any other method is a single point on those. RPBE has no dispersion term, so can put a state that dispersion binds, as it does a large adsorbed molecule, far too high. This sort missed our check against whether acetylacetone etches oxide powders continuously, a little or not at all, which tests only an order. Over 9 cases, the energy of an atom's whole removal from one flat face in r²SCAN+rVV10 put 7 of 20 like pairs (35%) in the measured order, where the mark was 75% and chance gives 50%. So these energies alone don't tell which oxides an acid etches. No other acid was tested. Split afterwards, 4 of 6 pairs of one valence were right, but only 3 of the other 14. The likely reason is that these energies lack the entropy of the gas that is used up, and so favour a metal that takes more ligands. With two or more ligands on the atom, one search alone can miss a far lower form. "], "members": [{"member": "1", "note": "[surface] + CH₃OH → [In with 1 OCH₃, 1 H]. With 1 OCH₃, 1 of the surface's own O has changed site. That state's energy includes this, on which the methods can differ much. By a learned potential, the surface with 1 OCH₃ on its In atom and 1 H on its O atoms is metastable by about 0.2 eV.", "r²SCAN+rVV10": -1.6, "HSE06-D3(BJ)": -1.45, "rev-vdW-DF2": -1.37, "RPBE": -0.77, "ωB97M-V": -1.62}, {"member": "2", "note": "[In with 1 OCH₃, 1 H] + CH₃OH → [In with 2 OCH₃, 2 H]. With 1 OCH₃, 1 of the surface's own O has changed site. That state's energy includes this, on which the methods can differ much. With 2 OCH₃, 2 of the surface's own O have changed site. That state's energy includes this, on which the methods can differ much. By a learned potential, the surface with 2 OCH₃ on its In atom and 2 H on its O atoms is metastable by about 0.5 eV.", "r²SCAN+rVV10": -1.05, "HSE06-D3(BJ)": -0.89, "rev-vdW-DF2": -0.85, "RPBE": -0.22, "ωB97M-V": -1.06}, {"member": "3", "note": "[In with 2 OCH₃, 2 H] + CH₃OH → [In with 3 OCH₃, 3 H]. With 2 OCH₃, 2 of the surface's own O have changed site. That state's energy includes this, on which the methods can differ much. With 3 OCH₃, 3 of the surface's own O have changed site. That state's energy includes this, on which the methods can differ much. By a learned potential, the surface with 2 OCH₃ on its In atom and 2 H on its O atoms is metastable by about 0.5 eV.", "r²SCAN+rVV10": -0.96, "HSE06-D3(BJ)": -0.83, "rev-vdW-DF2": -0.55, "RPBE": 0.39, "ωB97M-V": -0.96}], "agreement": {"margin": 0.03, "all methods but RPBE": {"on_each_member's_sign": {"agree": 3, "disagree": 0}, "on_each_pair's_order": {"agree": 3, "disagree": 0}}, "all methods": {"on_each_member's_sign": {"agree": 2, "disagree": 1}, "on_each_pair's_order": {"agree": 3, "disagree": 0}}, "HSE06-D3(BJ) against r²SCAN+rVV10": {"on_each_member's_sign": {"agree": 3, "disagree": 0}, "on_each_pair's_order": {"agree": 3, "disagree": 0}, "mean_difference": 0.147, "mean_absolute_difference_as_percent_of_the_mean_size": 12.2, "mean_absolute_difference_in_changes_between_members_as_percent_of_their_mean_size": 4.7}, "rev-vdW-DF2 against r²SCAN+rVV10": {"on_each_member's_sign": {"agree": 3, "disagree": 0}, "on_each_pair's_order": {"agree": 3, "disagree": 0}, "mean_difference": 0.28, "mean_absolute_difference_as_percent_of_the_mean_size": 23.3, "mean_absolute_difference_in_changes_between_members_as_percent_of_their_mean_size": 32.8}, "ωB97M-V against r²SCAN+rVV10": {"on_each_member's_sign": {"agree": 3, "disagree": 0}, "on_each_pair's_order": {"agree": 3, "disagree": 0}, "mean_difference": -0.01, "mean_absolute_difference_as_percent_of_the_mean_size": 0.8, "mean_absolute_difference_in_changes_between_members_as_percent_of_their_mean_size": 3.1}, "RPBE against r²SCAN+rVV10": {"on_each_member's_sign": {"agree": 2, "disagree": 1}, "on_each_pair's_order": {"agree": 3, "disagree": 0}, "mean_difference": 1.0, "mean_absolute_difference_as_percent_of_the_mean_size": 83.4, "mean_absolute_difference_in_changes_between_members_as_percent_of_their_mean_size": 81.2}}}]}